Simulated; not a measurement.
{"formula": "ZnInGeAs3", "space_group": "Cm", "property": "lattice thermal conductivity", "of": {"temperature_K": 600}, "method": {"name": "the phonons' Boltzmann equation with three-phonon, four-phonon and isotope scattering but none by electrons, and wave-like tunnelling between branches, on forces from r²SCAN+rVV10", "program": "The DFT code, phono3py 4.13 and FourPhonon 1.3, with our own scripts for the force constants", "known_error": "In our test of r²SCAN near 300 K on 44 crystals that are bonded in three dimensions, it lay typically 13% above single crystals' measured values and 50% above polycrystals', and one in ten was off by a factor of 2. None of those was a metal or a magnet, or held hydrogen."}, "notes": ["The crystal is taken as perfectly ordered, and any mixing of its elements on one kind of site, as in a solid solution, would usually lower the conductivity, and greatly if their masses differ widely.", "The conductivity is a mean over directions, for the perfect lattice as it is at 0 K, whether or not that survives to this temperature.", "The force constants were fitted to the forces in 244 randomly displaced supercells, without the long-range forces of Born charges, which need a gap.", "The strongest bonds set the cubic forces' share, which says little of a loosely held atom.", "The carriers' medians are weighted by the heat that each mode carries, and that of the free path needn't be the product of the other two. These medians follow whichever modes still carry the heat, so more scattering can raise them.", "Branches are counted from the lowest at each wavevector.", "The phonons' mesh has 2,210 wavevectors, and a listed mode's share of the heat is that of all its equivalent wavevectors together. The modes nearest Γ also stand for the longer waves that the mesh misses, so their shares, and those of the lowest frequencies, depend on the mesh. The four-phonon rates are sampled at random, so the lifetime and share of a mode that is scattered mostly that way can be far off.", "Tunnelling between branches is in the conductivity, and is left out of the shares of the heat and of the medians.", "The grains' walls are taken to scatter every phonon. The values by axis within one grain have the bulk crystal's tunnelling.", "An element's sites are numbered in the order in which the structure lists them.", "The heat capacity and the diffusivity too are the vibrations' alone.", "The supercells' electrons are smeared by 0.2 eV, which weakens any anomaly that comes from the Fermi surface.", "Wavevectors q are in the reciprocal axes of the conventional cell."], "caution": "The crystal's structure or ground state is in some doubt; see the notes after the results.", "values": {"conductivity_W_per_m_K": 6.2, "conductivity_by_axis_W_per_m_K": {"a": 5.9, "b": 6.9, "c": 5.6}, "principal_conductivities_W_per_m_K": [5.6, 6.0, 6.9], "isotopically_pure_conductivity_W_per_m_K": 6.2, "conductivity_in_100_nm_grains_W_per_m_K": 3.4, "conductivity_by_axis_within_one_100_nm_grain_W_per_m_K": {"a": 3.1, "b": 4.1, "c": 3.0}, "frequency_below_which_heat_is_carried_in_100_nm_grains_cm-1": {"50%": 54, "90%": 125}, "percent_of_heat_by_the_lowest_three_branches_in_100_nm_grains": 61, "lattice_thermal_diffusivity_mm2_per_s": 3.7, "isochoric_heat_capacity_MJ_per_m3_K": 1.69, "heat_carriers": {"median_free_path_nm": 83, "median_speed_km_per_s": 2.4, "median_lifetime_ps": 32, "percent_of_heat_capacity_that_carries_half_the_heat": 0.83}, "frequency_below_which_heat_is_carried_cm-1": {"50%": 41, "90%": 103}, "percent_of_heat_by_frequency_cm-1": {"0 to 20": 14, "20 to 40": 35, "40 to 60": 25, "60 to 80": 9, "80 to 100": 6, "100 to 120": 4, "120 to 140": 2, "over 140": 4}, "percent_of_heat_by_branch": {"1": 28, "2": 26, "3": 22, "4": 5, "5": 3, "6": 3, "7 to 18": 13}, "modes_that_carry_the_most_heat": [{"branch": 3, "at": "q = (1/5, 1/17, 0)", "equivalent_wavevectors": 4, "frequency_cm-1": 31, "speed_km_per_s": 4.2, "lifetime_ps": 89, "percent_of_heat": 2.1}, {"branch": 3, "at": "q = (1/5, 0, 0)", "equivalent_wavevectors": 2, "frequency_cm-1": 26, "speed_km_per_s": 4.6, "lifetime_ps": 110, "percent_of_heat": 1.9}, {"branch": 3, "at": "q = (0, 1/17, 0)", "equivalent_wavevectors": 2, "frequency_cm-1": 23, "speed_km_per_s": 4.6, "lifetime_ps": 110, "percent_of_heat": 1.8}, {"branch": 3, "at": "q = (0, 1/17, 1/13)", "equivalent_wavevectors": 4, "frequency_cm-1": 33, "speed_km_per_s": 4.6, "lifetime_ps": 62, "percent_of_heat": 1.8}, {"branch": 3, "at": "q = (1/5, 0, −1/13)", "equivalent_wavevectors": 2, "frequency_cm-1": 26, "speed_km_per_s": 4.7, "lifetime_ps": 95, "percent_of_heat": 1.7}, {"branch": 3, "at": "q = (0, 0, 1/13)", "equivalent_wavevectors": 2, "frequency_cm-1": 23, "speed_km_per_s": 4.7, "lifetime_ps": 100, "percent_of_heat": 1.7}, {"branch": 2, "at": "q = (0, 1/17, 0)", "equivalent_wavevectors": 2, "frequency_cm-1": 14, "speed_km_per_s": 2.8, "lifetime_ps": 220, "percent_of_heat": 1.4}, {"branch": 3, "at": "q = (1/5, 1/17, −1/13)", "equivalent_wavevectors": 4, "frequency_cm-1": 34, "speed_km_per_s": 4.5, "lifetime_ps": 48, "percent_of_heat": 1.3}], "heat_capacity_weighted_anharmonic_linewidth_percent_of_frequency": 2.3, "cubic_forces_at_classical_thermal_displacements_percent_of_harmonic": 25, "four_phonon_percent_of_heat_carrying_phonons_scattering": 19, "tunnelling_percent_of_conductivity": 2}, "structure": {"cell": {"a": 13.531, "b": 4.082, "c": 5.804, "beta": 115.29}, "sites": [["Zn", "2a", 0, 0, 0], ["In", "2a", 0.3321, 0, 0.3172], ["Ge", "2a", 0.662, 0, 0.6373], ["As", "2a", 0.1545, 0, 0.8793], ["As", "2a", 0.5065, 0, 0.229], ["As", "2a", 0.8328, 0, 0.5982]], "relaxed_in": "r²SCAN+rVV10", "starting_structure": "a calculated one from the Alexandria database"}, "ground_state": {"method": "r²SCAN+rVV10", "program": "dft", "energy_above_hull_meV_per_atom": 26, "magnetic_order": "none"}, "notes_on_the_results": {"notes": ["The direction of the lowest principal value lies 13° from c.", "In r²SCAN+rVV10 the crystal has no gap, or one of under 0.1 eV. Heat that electrons carry, which is most of a good metal's, is left out, and so is their scattering of phonons. In our test, InAs, InSb and black phosphorus, whose calculated gaps are under 0.1 eV, came within 13% of their measured conductivities. Cu, TiC and θ-TaN came within 15% of the lattice's part in published calculations that have that scattering, but W was 4 times as high. Al was about 2 to 3.5 times as high as published even without it. TiN, HfN, TaC and NbC, which were checked for their high values, were 4 to 9 times as high as published lattice parts.", "The conductivity would be 25% higher without four-phonon scattering, and 1% lower in the relaxation-time approximation.", "Our own correction for the longest sound waves, which phono3py's mesh samples poorly, gives 11% of the conductivity.", "Tunnelling isn't calculated again for the mean values without four-phonon scattering, with one isotope of each element and in grains, but is held at 0.12 W/(m K).", "By the fitted force constants, the lowest optical mode at Γ is 55 cm⁻¹, moving the atoms mostly along b, with 40% of its kinetic energy on As (23% on As2 and 16% on As3), 34% on In and 26% on Zn; and the lowest mode of the waves that double the cell, at the zone-boundary point q = (1, 0, 0), is 41 cm⁻¹, moving the atoms mostly along b, with 42% of its kinetic energy on As (23% on As3 and 11% on As1) and 41% on In.", "A separate calculation of its harmonic spectrum, by frozen waves, found no imaginary mode at its own wavevectors.", "The remaining notes are on the crystal's structure and ground state.", "The ground state's bands, in r²SCAN+rVV10, touch or overlap only slightly, and that functional can close a real gap."]}, "run_times": {"this_property": ["Drawing of randomly displaced supercells: 2 s on 4 vCPUs (AMD EPYC).", "r²SCAN+rVV10 single point, 248 runs: from 9 s (18 atoms, 45 k-points) to 39 s (30 atoms, 60 k-points) on 16 vCPUs, summing to 75 min.", "phono3py and FourPhonon, phonon Boltzmann transport with three-phonon scattering and randomly sampled four-phonon processes, after a fit of force constants to given forces (6 atoms, 2,210 three-phonon q-points): 6.2 min on 16 vCPUs (AMD EPYC).", "Together these used 22 vCPU-hours."]}}